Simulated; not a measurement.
{"formula": "SrHfCl6", "space_group": "R-3", "property": "effective masses", "method": {"name": "r²SCAN+rVV10 without spin–orbit coupling or phonons, as the bare bands' conductivity masses, averaged over each edge's carriers at 300 K", "program": "The DFT code and BoltzTraP2 26.3.1"}, "notes": ["A carrier's mass is the harmonic mean over directions.", "The distance to the next band is the least at one k-point, among the states within 0.1 eV of the edge.", "Coordinates of k are in the reciprocal axes of the conventional cell.", "The remaining notes are on the crystal's structure and ground state.", "The gap of a halide in r²SCAN+rVV10 is typically 25 to 35% too narrow, by our tests."], "caution": "Some of these results are doubtful; see the notes after them.", "values": {"electron_mass_mₑ": 3.2, "electron_masses_by_direction_mₑ": {"in the ab plane": 2.9, "along c": 3.9}, "electron_density_of_states_mass_mₑ": 5.6, "effective_density_of_conduction_states_at_300_K_per_cm3": 3.3e+20, "conduction_bottom_at": "zone-boundary point k = (0, 0.5, 1)", "distance_to_the_next_conduction_band_eV": 0.02, "hole_mass_mₑ": 7.1, "hole_masses_by_direction_mₑ": {"in the ab plane": 8.5, "along c": 5.4}, "hole_density_of_states_mass_mₑ": 21, "effective_density_of_valence_states_at_300_K_per_cm3": 2.4e+21, "valence_top_at": "near k = (0.29, −0.1, 0.67)", "distance_to_the_next_valence_band_eV": 0.0}, "structure": {"cell": {"a": 6.49, "c": 18.228}, "sites": [["Sr", "3a", 0, 0, 0], ["Hf", "3b", 0, 0, 0.5], ["Cl", "18f", 0.0313, 0.3242, 0.423]], "relaxed_in": "r²SCAN+rVV10", "starting_structure": "a calculated one, made by putting other elements into a structure from the Materials Project or the Crystallography Open Database and relaxing it with the learned potential PET-OMat"}, "ground_state": {"method": "r²SCAN+rVV10", "program": "dft", "energy_above_hull_meV_per_atom": 12, "magnetic_order": "none"}, "notes_on_the_results": {"notes": ["The remaining notes are on the crystal's structure and ground state.", "Another structure of this formula, one built by analogy with a form of SrPtCl₆, in space group C2/c, lies 12 meV per atom below the crystal."], "on_the_method": {"known_error": "We have no test on bands as narrow as its electrons' and holes', whose masses depend strongly on the functional, and whose real carriers often hop as small polarons."}}, "run_times": {"this_property": ["r²SCAN+rVV10 single point with band energies, 2 runs (8 atoms, 50 k-points): 11 s (bands at 1 k-point) and 17 s (bands at 43 k-points) on 4 vCPUs (Intel Xeon).", "r²SCAN+rVV10 single point with band energies, 4 runs (8 atoms, 50 k-points): from 10 s to 12 s (both of those: bands at 320 k-points) on 16 vCPUs (Intel Xeon), summing to 46 s.", "BoltzTraP2, band interpolation and Boltzmann transport (8 atoms, 10 bands, 567 irreducible k-points): 7 s on 4 vCPUs (AMD EPYC).", "Together these used 15 vCPU-minutes."]}}